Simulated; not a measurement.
{"formula": "PdSi4P4", "space_group": "P1", "property": "band gap", "method": {"name": "HSE06, without phonons or spin–orbit coupling, but for the values that name the coupling", "program": "dft", "known_error": "In our tests on nine compounds of Pd, Pt or Ir without moments, none an oxide, fluoride or chloride, HSE06 missed the measured gap by 0.3 eV on average, either way."}, "notes": ["HSE06's band edges were sought on its k-mesh, at points where the ground state's bands lie at or near their edges, and where its own levels pointed to a narrower gap. So a place that symmetry doesn't fix is usually taken from those bands, and is only rough.", "The change that spin–orbit coupling makes to the gap is from HSE06 made self-consistent with it.", "Coordinates of k are in the reciprocal axes of the conventional cell."], "caution": "The crystal's structure or ground state is in some doubt; see the notes after the results.", "values": {"band_gap_eV": 0.28, "gap_type": "indirect", "valence_top_at": "near k = (0.34, 0.33, −0.36)", "conduction_bottom_at": "near k = (0.05, 0.05, −0.44)", "least_direct_gap_eV": 0.72, "least_direct_gap_at": "near k = (0.08, 0.46, 0.21)", "band_gap_with_spin_orbit_eV": 0.27, "least_direct_gap_with_spin_orbit_eV": 0.71}, "structure": {"cell": {"a": 5.108, "b": 5.97, "c": 6.155, "alpha": 88.27, "beta": 71.89, "gamma": 65.99}, "sites": [["Pd", "1a", 0, 0, 0], ["Si", "1a", 0.2781, 0.3645, 0.3948], ["Si", "1a", 0.4258, 0.6277, 0.8343], ["Si", "1a", 0.7023, 0.7688, 0.2094], ["Si", "1a", 0.8935, 0.0024, 0.6531], ["P", "1a", 0.2005, 0.036, 0.3043], ["P", "1a", 0.4102, 0.2887, 0.7112], ["P", "1a", 0.6371, 0.4297, 0.1046], ["P", "1a", 0.8118, 0.6793, 0.5453]], "relaxed_in": "r²SCAN", "starting_structure": "a calculated one from the Alexandria database"}, "ground_state": {"method": "r²SCAN", "program": "dft", "energy_above_hull_meV_per_atom": 47, "band_gap_eV": 0.0, "magnetic_order": "none"}, "notes_on_the_results": {"notes": ["The remaining notes are on the crystal's structure and ground state.", "The ground state's bands, in r²SCAN, touch or overlap only slightly, and that functional can close a real gap."]}, "run_times": {"this_property": ["HSE06 single point with band energies, 12 runs (9 atoms): from 16 s (48 k-points, bands at 14 k-points) to 45 s (96 k-points, bands at 11 k-points) on 16 vCPUs (AMD EPYC), summing to 6.1 min.", "r²SCAN+SOC single point with band energies (9 atoms, 210 k-points, with a search for the band edges over many further k-points): 27 s on 16 vCPUs (AMD EPYC).", "HSE06+SOC single point with band energies, 3 runs (9 atoms, 60 k-points): from 2.3 min (bands at 4 k-points) to 3.6 min (bands at 15 k-points) on 16 vCPUs (AMD EPYC), summing to 9.0 min.", "Together these used 4.1 vCPU-hours."]}}